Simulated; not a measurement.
{"formula": "FrSr(BH4)3", "space_group": "P2_12_12", "property": "electric field gradients and quadrupole couplings", "method": {"name": "r²SCAN", "program": "dft", "known_error": "In our tests on 74 crystals, 83 quadrupole couplings of various elements lay typically 10% from the measured ones, and within 25% four times in five, though small ones can be far off."}, "notes": ["The gradients are for atoms at rest. Vzz is the tensor's principal value of largest size. A coupling is the size of eQVzz/h, for the isotope's tabulated quadrupole moment Q (Stone, IAEA, INDC(NDS)-0833, 2021). A site's number counts its element's sites in the structure's order.", "We haven't compared a gradient at Fr with measurement, so the known error doesn't cover it.", "Our tests had no ²H.", "The values leave out spin–orbit coupling.", "The remaining notes are on the crystal's structure and ground state.", "Nearly all the compounds of Fr from which the hull is built are copies of like elements' compounds, so a missing competing phase is likelier than usual.", "The gap in r²SCAN is typically 20 to 30% too narrow, by our tests."], "caution": "Some of these results are doubtful; see the notes after them.", "structure": {"cell": {"a": 7.933, "b": 8.234, "c": 6.109}, "sites": [["Fr", "2a", 0, 0, 0.0436], ["Sr", "2b", 0, 0.5, 0.4822], ["B", "2b", 0, 0.5, 0.9827], ["B", "4c", 0.1887, 0.8134, 0.5611], ["H", "4c", 0.0754, 0.5993, 0.0953], ["H", "4c", 0.1029, 0.4275, 0.8701], ["H", "4c", 0.0578, 0.7733, 0.6491], ["H", "4c", 0.1934, 0.2804, 0.3173], ["H", "4c", 0.2084, 0.7439, 0.3862], ["H", "4c", 0.181, 0.9597, 0.5297]], "relaxed_in": "r²SCAN", "starting_structure": "a guess, made by putting other elements into another crystal's structure, with its cell estimated from like compounds, by learned potentials and a fit to DFT's volumes"}, "values": {"sites": {"Fr": {"Vzz_1e21_V_per_m2": 7.03, "asymmetry": 0.58}, "Sr": {"Vzz_1e21_V_per_m2": 0.82, "asymmetry": 0.35, "isotope": "87Sr", "quadrupole_coupling_size_MHz": 6.02, "highest_NQR_line_MHz": 0.993}, "B1": {"Vzz_1e21_V_per_m2": 0.028, "asymmetry": 0.78, "Vzz_axis": "at 40° to the line to its nearest atom, an H", "isotope": "11B", "quadrupole_coupling_size_MHz": 0.028, "highest_NQR_line_MHz": 0.015}, "B2": {"Vzz_1e21_V_per_m2": 0.097, "asymmetry": 0.93, "Vzz_axis": "at 84° to the line to its nearest atom, an H", "isotope": "11B", "quadrupole_coupling_size_MHz": 0.095, "highest_NQR_line_MHz": 0.054}, "H1": {"Vzz_1e21_V_per_m2": 1.78, "asymmetry": 0.09, "isotope": "2H", "quadrupole_coupling_size_MHz": 0.123, "highest_NQR_line_MHz": 0.095}, "H2": {"Vzz_1e21_V_per_m2": 1.79, "asymmetry": 0.1, "isotope": "2H", "quadrupole_coupling_size_MHz": 0.124, "highest_NQR_line_MHz": 0.096}, "H3": {"Vzz_1e21_V_per_m2": 1.84, "asymmetry": 0.15, "isotope": "2H", "quadrupole_coupling_size_MHz": 0.127, "highest_NQR_line_MHz": 0.1}, "H4": {"Vzz_1e21_V_per_m2": 1.79, "asymmetry": 0.11, "isotope": "2H", "quadrupole_coupling_size_MHz": 0.124, "highest_NQR_line_MHz": 0.096}, "H5": {"Vzz_1e21_V_per_m2": 1.78, "asymmetry": 0.08, "isotope": "2H", "quadrupole_coupling_size_MHz": 0.123, "highest_NQR_line_MHz": 0.095}, "H6": {"Vzz_1e21_V_per_m2": 1.75, "asymmetry": 0.08, "isotope": "2H", "quadrupole_coupling_size_MHz": 0.121, "highest_NQR_line_MHz": 0.093}}}, "ground_state": {"method": "r²SCAN", "program": "dft", "energy_above_hull_meV_per_atom": 0, "magnetic_order": "none"}, "notes_on_the_results": {"notes": ["By Löwdin's projections, B1's p orbital along the axis of Vzz holds 0.92 electrons, and the two across it 0.93 each on average; B2's p orbital along the axis of Vzz holds 0.92 electrons, and the two across it 0.95 each on average. These counts move charge from anions to cations, so they compare only between sites with like neighbours, and to about 0.03 electron. In our tests an imbalance of under 0.2 electron followed the gradient poorly.", "Where the asymmetry is near 1, Vzz's sign and axis say little."]}, "run_times": {"this_property": ["r²SCAN single point with electric field gradients (34 atoms, 96 k-points): 11 s on 16 vCPUs (Intel Xeon).", "r²SCAN single point (34 atoms, 96 k-points): 17 s on 16 vCPUs (Intel Xeon).", "Together these used 7.5 vCPU-minutes."]}}